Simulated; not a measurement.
{"formula": "NaZr2(AsO4)3", "space_group": "R-3c", "property": "refractive index and optical absorption", "method": {"name": "r²SCAN by independent particles, moved to HSE06's gap, without excitons, local fields, phonons or spin–orbit coupling", "program": "dft", "known_error": "In our tests on 54 crystals with direct gaps over 1.2 eV, it missed the refractive index measured below the gap by 3% on average, while Abbe numbers were about a quarter too high, and absorption near the edge was often only half the measured."}, "notes": ["The remaining notes are on the crystal's structure and ground state.", "The gap in r²SCAN is typically 20 to 30% too narrow, by our tests."], "structure": {"cell": {"a": 9.212, "c": 23.024}, "sites": [["Na", "6b", 0, 0, 0], ["Zr", "12c", 0, 0, 0.1426], ["As", "18e", 0.2913, 0, 0.25], ["O", "36f", 0.0092, 0.1915, 0.1904], ["O", "36f", 0.0225, 0.1843, 0.917]], "relaxed_in": "r²SCAN", "starting_structure": "a measured one from the Crystallography Open Database"}, "values": {"refractive_index_at_long_wavelengths": 1.69, "electronic_permittivity": 2.86, "refractive_index_at_589_nm": 1.71, "refractive_index_at_589_nm_by_polarisation": {"across c": 1.71, "along c": 1.72}, "birefringence_at_long_wavelengths": 0.007, "birefringence_at_589_nm": 0.006, "abbe_number": 45, "onset_of_direct_absorption_at_1_per_μm_eV": 6.45, "onset_above_band_gap_eV": 0.48, "onset_of_direct_absorption_at_10_per_μm_eV": 6.85, "direct_absorption_at_589_nm_per_μm": 0, "efficiency_of_an_ideal_solar_cell_0.5_μm_thick_by_direct_absorption_percent": 0.0}, "ground_state": {"method": "r²SCAN", "program": "dft", "energy_above_hull_meV_per_atom": 0, "magnetic_order": "none"}, "notes_on_the_results": {"notes": ["Every transition is moved up by 1.25 eV, which makes the least direct gap 5.98 eV, as in HSE06. That is also its band gap.", "The transition across r²SCAN's least direct gap, at Γ, is forbidden or nearly so: its Kane energy 2|p|²/m is under 0.01 eV. The first transition at that point whose mean Kane energy is 1 eV or more lies 0.88 eV higher.", "Direct absorption that is under 1 per μm, but can still matter in a thick piece, begins at the least direct gap of 5.98 eV.", "The polarisations' onsets lie close together: their spread, from where one reaches 1 per μm to where all do, is 0.07 eV.", "Up to 13 eV, the mean ε₂, smoothed by 0.1 eV, has peaks of 5.3 at 7.9 eV and 3.5 at 11.5 eV.", "The onsets share the error of HSE06's gap. In our tests on crystals other than halides to which it gave 4 to 6 eV, HSE06 missed 14 measured band gaps by 0.4 eV on average, nearly always too narrow, and 28 edges of absorption by as much, either way."]}, "run_times": {"this_property": ["HSE06 single point (36 atoms, 2×2×2 k-mesh): 19 s on 16 vCPUs (AMD EPYC).", "r²SCAN single point with independent-particle optics, 2 runs (36 atoms, 3×3×3 k-mesh): 35 s (1 k-point for the optics, 92 empty bands) and 20 min (136 empty bands, k·p interpolation between the k-points) on 4 vCPUs (AMD EPYC).", "Together these used 88 vCPU-minutes."]}}